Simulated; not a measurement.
{"series": "Ti(N(CH3)2)2Cl2* + AlH(CH3)2* → Ti(N(CH3)2)2Cl* + AlH(CH3)2Cl*, on the clean faces of conductors", "what_changes": "the face", "about": "These values are gathered from the members' own records, and the series may have further members that aren't given here. A pair of members is compared in the methods that have both. The methods disagree on it if two put it in opposite orders, each by more than any stated margin, and it's otherwise too close to tell if one is within that margin. Signs are counted likewise. A percentage is null where the mean size is within the margin. Agreement between methods doesn't show that they're right.", "quantities": [{"quantity": "the reaction's energy, in eV", "methods_and_checks": ["Plane-wave PAW DFT. rev-vdW-DF2 made the structures and vibrations, from starts that learned potentials proposed, and r²SCAN+rVV10, optB88-vdW and RPBE are single points on those structures. optB88-vdW is close kin to rev-vdW-DF2, so their agreement shows little, and RPBE has no dispersion, so it binds large fragments too weakly. A star marks what is adsorbed. Each fragment is alone in its cell on a clean face, where a film that grows is crowded and rough. Energies are electronic, with no zero-point energy unless they say so. Against 9 binding energies of H, O and small molecules on Ru, Rh and Ir, derived from measurements, the mean absolute error was 0.33 eV (29% of the mean size) in rev-vdW-DF2, 0.49 (43%) in r²SCAN+rVV10, 0.33 (29%) in optB88-vdW and 0.29 (25%) in RPBE. In rev-vdW-DF2, all of them were too strong. RPBE's error is mostly that of NH₃ and two alkanes, which it binds too weakly or not at all. In rev-vdW-DF2, 7 differences between them of over 0.2 eV (0.61 on average) were 25% off, and 100% had the right sign. So rev-vdW-DF2 missed our pass mark (0.2 eV and 25%, with differences under 50% off and 85% right in sign). Trends between faces are barely tested. No measured case had a halogen, a precursor or a large ligand, or was on Mo or a compound. In all 26 whole reactions that were checked against tabulated enthalpies (of metal halides, carbonyls and RuO₄), all four methods put the way from the gaseous precursor to the film too far uphill, by a mean 1.6 to 1.9 eV a molecule (47% to 57% of the mean size). Their spread doesn't show this error, and how it's shared among the steps is unknown."], "members": [{"member": "Al₃Ti(110)", "rev-vdW-DF2": 0.04, "r²SCAN+rVV10": 0.04, "optB88-vdW": 0.04, "RPBE": -0.09}, {"member": "γ-TiAl(110)", "note": "AlH(CH3)2Cl* is 0.19 eV higher in rev-vdW-DF2 in the lowest pose found with no bond past the usual limit.", "rev-vdW-DF2": 0.14, "r²SCAN+rVV10": 0.06, "optB88-vdW": 0.15, "RPBE": -0.04}], "agreement": {"margin": 0.05, "all methods but RPBE": {"on_each_member's_sign": {"agree": 1, "disagree": 0, "too_close_to_tell": 1}, "on_each_pair's_order": {"agree": 0, "disagree": 0, "too_close_to_tell": 1}}, "all methods": {"on_each_member's_sign": {"agree": 0, "disagree": 0, "too_close_to_tell": 2}, "on_each_pair's_order": {"agree": 0, "disagree": 0, "too_close_to_tell": 1}}, "r²SCAN+rVV10 against rev-vdW-DF2": {"on_each_member's_sign": {"agree": 1, "disagree": 0, "too_close_to_tell": 1}, "on_each_pair's_order": {"agree": 0, "disagree": 0, "too_close_to_tell": 1}, "mean_difference": -0.04, "mean_absolute_difference_as_percent_of_the_mean_size": 44.4, "mean_absolute_difference_in_changes_between_members_as_percent_of_their_mean_size": 80.0}, "optB88-vdW against rev-vdW-DF2": {"on_each_member's_sign": {"agree": 1, "disagree": 0, "too_close_to_tell": 1}, "on_each_pair's_order": {"agree": 1, "disagree": 0}, "mean_difference": 0.005, "mean_absolute_difference_as_percent_of_the_mean_size": 5.6, "mean_absolute_difference_in_changes_between_members_as_percent_of_their_mean_size": 10.0}, "RPBE against rev-vdW-DF2": {"on_each_member's_sign": {"agree": 0, "disagree": 0, "too_close_to_tell": 2}, "on_each_pair's_order": {"agree": 0, "disagree": 0, "too_close_to_tell": 1}, "mean_difference": -0.155, "mean_absolute_difference_as_percent_of_the_mean_size": 172.2, "mean_absolute_difference_in_changes_between_members_as_percent_of_their_mean_size": 50.0}}}, {"quantity": "the barrier, as the rise from the reactants to the highest of them, the top and the products, in eV", "methods_and_checks": ["Plane-wave PAW DFT. rev-vdW-DF2 made the structures and vibrations, from starts that learned potentials proposed, and r²SCAN+rVV10, optB88-vdW and RPBE are single points on those structures. optB88-vdW is close kin to rev-vdW-DF2, so their agreement shows little, and RPBE has no dispersion, so it binds large fragments too weakly. A star marks what is adsorbed. Each fragment is alone in its cell on a clean face, where a film that grows is crowded and rough. Energies are electronic, with no zero-point energy unless they say so. Against 15 barriers of small molecules on Ru, Rh, Ir and NiAl, derived from measurements (three are those of functionals that match molecular beams, one of them RPBE), the mean absolute error was 0.41 eV (46% of the mean size) in rev-vdW-DF2, 0.50 (55%) in r²SCAN+rVV10, 0.35 (39%) in optB88-vdW and 0.16 (18%) in RPBE. On average rev-vdW-DF2 put the 7 from the gas 0.56 eV (77%) too low, the 5 splittings on the surface 0.29 eV (31%) too low and the 3 recombinations 0.28 eV (22%) too high. In rev-vdW-DF2, 29 differences between them of over 0.2 eV (0.87 on average) were 58% off, and 86% had the right sign. So rev-vdW-DF2 missed our pass mark (0.2 eV and 25%, with differences under 50% off and 85% right in sign). RPBE met it. Trends between faces are barely tested. No measured case had a halogen, a precursor or a large ligand, or was on Mo or a silicide. In all 26 whole reactions that were checked against tabulated enthalpies (of metal halides, carbonyls and RuO₄), all four methods put the way from the gaseous precursor to the film too far uphill, by a mean 1.6 to 1.9 eV a molecule (47% to 57% of the mean size). Their spread doesn't show this error, and how it's shared among the steps is unknown."], "members": [{"member": "Al₃Ti(110)", "note": "The top has a moment in r²SCAN+rVV10 that differs from rev-vdW-DF2's by over 2 μB, so that energy may include the slab's own magnetism. The top had the program's warning on its electronic state: unconfirmed state.", "rev-vdW-DF2": 0.6, "r²SCAN+rVV10": 0.64, "optB88-vdW": 0.56, "RPBE": 0.72}, {"member": "γ-TiAl(110)", "note": "AlH(CH3)2Cl* is 0.19 eV higher in rev-vdW-DF2 in the lowest pose found with no bond past the usual limit. ", "rev-vdW-DF2": 0.84, "r²SCAN+rVV10": 1.0, "optB88-vdW": 0.68, "RPBE": 0.74}], "agreement": {"margin": 0.05, "all methods but RPBE": {"on_each_member's_sign": {"agree": 2, "disagree": 0}, "on_each_pair's_order": {"agree": 1, "disagree": 0}}, "all methods": {"on_each_member's_sign": {"agree": 2, "disagree": 0}, "on_each_pair's_order": {"agree": 0, "disagree": 0, "too_close_to_tell": 1}}, "r²SCAN+rVV10 against rev-vdW-DF2": {"on_each_member's_sign": {"agree": 2, "disagree": 0}, "on_each_pair's_order": {"agree": 1, "disagree": 0}, "mean_difference": 0.1, "mean_absolute_difference_as_percent_of_the_mean_size": 13.9, "mean_absolute_difference_in_changes_between_members_as_percent_of_their_mean_size": 50.0}, "optB88-vdW against rev-vdW-DF2": {"on_each_member's_sign": {"agree": 2, "disagree": 0}, "on_each_pair's_order": {"agree": 1, "disagree": 0}, "mean_difference": -0.1, "mean_absolute_difference_as_percent_of_the_mean_size": 13.9, "mean_absolute_difference_in_changes_between_members_as_percent_of_their_mean_size": 50.0}, "RPBE against rev-vdW-DF2": {"on_each_member's_sign": {"agree": 2, "disagree": 0}, "on_each_pair's_order": {"agree": 0, "disagree": 0, "too_close_to_tell": 1}, "mean_difference": 0.01, "mean_absolute_difference_as_percent_of_the_mean_size": 15.3, "mean_absolute_difference_in_changes_between_members_as_percent_of_their_mean_size": 91.7}}}]}